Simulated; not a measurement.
{"step": "Al(CH3)2BrCl* + TiBr3* → Ti(CH3)Br3* + Al(CH3)BrCl*", "face": "γ-TiAl(110)", "about": "Part of a network of reactions for the thermal atomic layer deposition of TiAl on itself. The slab was cut from the crystal at rev-vdW-DF2's lattice (a = 2.808, c = 4.064 Å), and is 8.4 Å thick, with its lowest 57% of atoms held and Al outermost. Its indices are those of the usual four-atom cell, whose a is √2 times that one. In rev-vdW-DF2 it had the lowest surface energy, by only 1 to 3%, of 8 endings of 5 low-index faces that aren't polar, each in its smallest cell, at chemical potentials midway between those of the film's equilibria with its two neighbouring solids. In rev-vdW-DF2's tests of this slab with Cl, CO and an adatom, a finer k-mesh than the energies' moved an energy of adsorption by up to 0.02 eV (1.3%), a wider cell (where the site was the same) by 0.02 eV (1.4%), and more held layers by 0.09 eV (6.0%), where the percentages are of those energies' mean size. The film is taken to be this form of the crystal, though it may grow in another, or be amorphous. The clean slab has no moment in rev-vdW-DF2, but r²SCAN+rVV10 has a magnetic state that is 5 meV an atom lower, which isn't used.", "method": "Plane-wave PAW DFT in our DFT code. rev-vdW-DF2 made the structures and vibrations, from starts that learned potentials proposed, and r²SCAN+rVV10, optB88-vdW and RPBE are single points on those structures. optB88-vdW is close kin to rev-vdW-DF2, so their agreement shows little, and RPBE has no dispersion, so it binds large fragments too weakly. A star marks what is adsorbed. Each fragment is alone in its cell on a clean face, where a film that grows is crowded and rough. Energies are electronic, with no zero-point energy unless they say so. The slab is Al48Ti36, with its lowest 48 atoms held, in a cell of 1.37 nm² by 27.5 Å, with a dipole correction. Its k-mesh is 2×2 shifted for structures and 3×3 for energies, which are extrapolated from a Gaussian smearing of 0.2 eV. Each energy had a search for lower electronic states. rev-vdW-DF2's also tested for a magnet, and the other methods have spin only where it found one. Wavenumbers are with the slab held still, so by the reduced mass the stretch of a bond to one of its atoms is too low, by up to about half where that atom is much the lighter. Reactants and products are each at their lowest found, and apart, from runs that aren't among those timed here. Atoms count as bonded within 1.22 times the sum of their covalent radii plus 0.1 Å, and hollows of different stacking aren't told apart.", "search": "The learned potential PET-MAD began 18 scans and 40 guesses with the bonds half made, and refined the lowest, which it also tried at 24 other places. Another learned potential climbed from 32 copies of the lowest tops. DFT tried 3 of the lowest paths, and a lower one may exist. Moves between sites and conformers are taken to be faster than the step. One calculator jumped between all these structures, which is the likely cause of any warning on its trajectory's energy.", "known_errors": ["Against 15 barriers of small molecules on Ru, Rh, Ir and NiAl, derived from measurements (three are those of functionals that match molecular beams, one of them RPBE), the mean absolute error was 0.41 eV (46% of the mean size) in rev-vdW-DF2, 0.50 (55%) in r²SCAN+rVV10, 0.35 (39%) in optB88-vdW and 0.16 (18%) in RPBE. On average rev-vdW-DF2 put the 7 from the gas 0.56 eV (77%) too low, the 5 splittings on the surface 0.29 eV (31%) too low and the 3 recombinations 0.28 eV (22%) too high. In rev-vdW-DF2, 29 differences between them of over 0.2 eV (0.87 on average) were 58% off, and 86% had the right sign. So rev-vdW-DF2 missed our pass mark (0.2 eV and 25%, with differences under 50% off and 85% right in sign). RPBE met it. Trends between faces are barely tested. No measured case had a halogen, a precursor or a large ligand, or was on Mo or a silicide.", "In all 26 whole reactions that were checked against tabulated enthalpies (of metal halides, carbonyls and RuO₄), all four methods put the way from the gaseous precursor to the film too far uphill, by a mean 1.6 to 1.9 eV a molecule (47% to 57% of the mean size). Their spread doesn't show this error, and how it's shared among the steps is unknown.", "A random 162 steps were searched again on PET-MAD alone, about three times as hard and from another seed. In rev-vdW-DF2 its top was over 0.1 eV lower (about 14% of a typical barrier) in 24, and that much higher in 11. Only 10 of the lower ones were converged saddles that lead to the products, and those were at most 0.5 eV lower.", "As a test of the program alone, VASP made r²SCAN+rVV10 single points on the same structures for 1099 steps of smaller fragments without spin. Its barriers differed from our DFT code's by a mean 0.004 eV (0.6% of their mean size), and by at most 0.03."], "outcome": "On the lowest proposed path DFT couldn't converge this step's saddle, so the barrier is only an estimate, which may be too high or too low. The top is no stationary point: DFT relaxed it with its reacting coordinates held where PET-MAD's path was highest, and with springs on any other bond within the adsorbate that was about to part. ", "reaction_energy_eV": {"rev-vdW-DF2": -0.55, "r²SCAN+rVV10": -0.71, "optB88-vdW": -0.42, "RPBE": -0.15, "range": "0.56 eV, 122% of their mean size (0.29 eV without RPBE)", "signs": "agree"}, "in_rev-vdW-DF2": {"apart": {"Al(CH3)2BrCl*": "Br to 1 Al; Cl to 1 Al", "TiBr3*": "Ti to 4 Al and 1 Ti; Br to 1 Al (×3)", "Al(CH3)BrCl*": "Al to 4 Al and 1 Ti; Br to 1 Al; Cl to 1 Al", "Ti(CH3)Br3*": "Ti to 4 Al and 1 Ti; Br to 1 Al (×3); C to 1 Al"}, "at_the_top": {"bonds_to_the_slab_Å": {"C3–Al(s)": [2.19], "Ti12–Ti(s)": [2.75], "Ti12–Al(s)": [2.76, 2.91, 3.0, 3.02], "Br13–Al(s)": [2.57], "Br14–Al(s)": [2.65], "Br15–Al(s)": [2.49]}, "own_bonds_Å": {"Al1–Br2": 2.3, "Al1–C7": 1.94, "Al1–Cl11": 2.15, "C3–Ti12": 2.38, "Ti12–Br13": 2.62, "Ti12–Br14": 2.56, "Ti12–Br15": 2.67}, "bader_charge_e": -1.72, "bader_charges_e": {"Al1": 2.24, "Br2": -0.78, "C3": -0.65, "C7": -0.74, "Cl11": -0.83, "Ti12": 1.15, "Br13": -0.7, "Br14": -0.68, "Br15": -0.72}, "work_function_eV": {"clean": 4.29, "with_it": 4.25}, "d_band_centre_of_the_bonded_atoms_when_clean_eV": 1.13, "largest_move_of_a_slab_atom_Å": 0.16, "wavenumbers_cm-1": "32i 20 31 38 41 44 54 61 77 86 95 100 101 105 118 127 130 136 139 158 199 225 251 258 284 315 378 449 575 658 671 690 748 1124 1183 1307 1367 1397 1401 2771 2918 2942 2993 3022 3038", "structure_Å": "Al1 0.00 0.00 3.82; Br2 1.25 1.83 3.20; C3 -2.40 0.99 2.32; H4 -2.21 2.06 2.50; H5 -1.42 0.45 2.28; H6 -2.95 0.63 3.21; C7 -1.04 -0.08 5.45; H8 -1.58 0.86 5.63; H9 -0.37 -0.26 6.30; H10 -1.76 -0.90 5.41; Cl11 0.88 -1.77 3.00; Ti12 -4.31 -0.22 1.57; Br13 -2.80 -2.13 2.53; Br14 -5.65 1.74 2.53; Br15 -6.26 -1.72 2.61; Al(s) -2.37 1.14 0.14; Ti(s) -4.42 -0.26 -1.17; Al(s) -2.33 -1.71 0.04; Al(s) -6.55 -1.64 0.15; Al(s) -6.53 1.15 0.10"}}, "notes": ["Past the top further bonds part, to give Al(CH3)Br2Cl* + Ti(CH3)Br2*, so the path doesn't end at the equation's products, and any backward rate follows only from detailed balance."], "doubts": ["Some of these results are doubtful; see the notes after them."], "notes_on_the_results": {"doubts": ["TiBr3* has a moment, but r²SCAN+rVV10 would make the whole slab a magnet. So that method ran without spin, and its energy includes rev-vdW-DF2's change with spin, of -0.00 eV.", "TiBr3* has a moment in RPBE that differs from rev-vdW-DF2's by over 2 μB, so that energy may include the slab's own magnetism."]}, "run_times": ["a search for a fragment's poses with the learned potential PET-MAD (95 atoms): 1,565 s on 16 vCPUs (Intel Xeon).", "a search for a step's saddles with the learned potential PET-MAD (99 atoms): 2,620 s on 16 vCPUs (Intel Xeon).", "rev-vdW-DF2 search for a saddle and its ends in our DFT code, with the learned potential PET-MAD choosing the steps (99 atoms): 6,883 s on 16 vCPUs (Intel Xeon).", "rev-vdW-DF2 relaxation of a slab in our DFT code (84 atoms): 24 s on 16 vCPUs (AMD EPYC).", "rev-vdW-DF2 single point on a slab in our DFT code, with a search for lower electronic states, 3 runs (84 to 99 atoms): 22 to 519 s each on 16 vCPUs (AMD EPYC, Intel Xeon).", "r²SCAN+rVV10 single point on a slab in our DFT code, with a search for lower electronic states, 2 runs (84 to 99 atoms): 122 to 178 s each on 16 vCPUs (AMD EPYC).", "optB88-vdW single point on a slab in our DFT code, with a search for lower electronic states, 2 runs (84 to 99 atoms): 37 to 80 s each on 16 vCPUs (AMD EPYC, Intel Xeon).", "RPBE single point on a slab in our DFT code, with a search for lower electronic states, 2 runs (84 to 99 atoms): 27 to 139 s each on 16 vCPUs (AMD EPYC, Intel Xeon).", "searches for saddles and their ends with a learned potential, and not DFT (99 atoms): 27 s on one shared H100.", "rev-vdW-DF2 force constants of an adsorbate by finite differences in our DFT code, 3 runs (99 atoms): 452 to 969 s each on 16 vCPUs (AMD EPYC, Intel Xeon)."]}